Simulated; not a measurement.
{"formula": "VSn2", "space_group": "P6_222", "property": "relaxed structure and formation energy", "method": {"name": "r²SCAN", "program": "dft", "known_error": "On magnetic metals in our tests, it missed measured formation enthalpies by 0.08 eV per atom and volumes by 2% on average. Its competing phases and elements may have used any of our builds. Put on one zero, their energies agreed within 0.13 meV per atom in nine of ten, but about one magnetic run in fifty ended in another state."}, "notes": ["A learned potential took the relaxation's first steps, and DFT finished it. No distortion of lower symmetry was looked for, except any that an order of spins or orbitals brings, so the crystal may be unstable against one.", "The values with spin–orbit coupling rest on a further run, with no atom moved and the spins started along c. All the others leave it out.", "The hull is built from a list of measured and predicted phases of these elements, in the same method. Most of those were relaxed by a learned potential and then loosely by DFT, which in a few left the potential's cell as it was.", "In our tests the cohesive energies of 22 transition metals missed by 0.4 eV per atom on average, and a compound carries its elements' errors in proportion.", "The states at the Fermi level are averaged over about 0.1 eV.", "The formation energy is relative to bcc V and grey Sn.", "r²SCAN puts grey tin, the reference for Sn, about 0.1 eV per atom too far below white tin, the metal (against the real difference in Mehl et al., arXiv:2010.07168). So a metal's formation energy can be about 0.1 eV too high for each Sn atom, as our fit to measured intermetallics also finds, with a wide scatter. That changes its energy above the hull only where elemental Sn is a competing phase.", "A non-collinear magnetic order, of which none was calculated, may be lower.", "r²SCAN can give a metal moments that are too large, or that the real one lacks, and can choose the wrong order.", "r²SCAN's large moments on V made several metals' volumes over 5% too large in our tests."], "structure": {"cell": {"a": 5.349, "c": 7.52}, "sites": [["V", "3c", 0.5, 0, 0], ["Sn", "6i", 0.1674, 0.3348, 0]], "relaxed_in": "r²SCAN", "before_relaxation": {"source": "a guess, made by putting other elements into a known structure and scaling its cell", "space_group": "P6_222", "cell": {"a": 5.19, "c": 7.157}, "sites": [["V", "3c", 0.5, 0, 0], ["Sn", "6i", 0.1661, 0.3322, 0]]}}, "values": {"formation_energy_eV_per_atom": 0.14, "energy_above_hull_meV_per_atom": 225, "cohesive_energy_eV_per_atom": 3.59, "band_gap_eV": 0.0, "states_at_fermi_level_per_eV_per_atom": 0.73, "unenhanced_sommerfeld_coefficient_mJ_per_K2_per_mol_of_atoms": 1.71, "density_g_per_cm3": 7.71, "volume_Å3_per_atom": 20.7, "magnetic_order": "antiferromagnetic", "kind_of_order_is_decided_in_this_method": true, "net_moment_μB_per_formula_unit": 0.0, "formation_energy_with_spin_orbit_eV_per_atom": 0.142, "band_gap_with_spin_orbit_eV": 0.0, "states_at_fermi_level_with_spin_orbit_per_eV_per_atom": 0.72, "dimensions_of_bonding": 3, "is_polar": false, "nearest_neighbours_Å": {"V–Sn": 2.94}, "neighbours": {"V": "10 Sn (4 at 2.94, 2 at 3.08 and 4 at 3.09 Å)", "Sn": "5 V (2 at 2.94, 1 at 3.08 and 2 at 3.09 Å) and 5 Sn (2 at 2.95, 2 at 3.08 and 1 at 3.10 Å)"}, "shortest_distances_of_other_pairs_Å": {"V–V": 3.67}, "lowest_mixture_of_other_formulas": [{"formula": "V2Sn", "space_group": "I4/mmm", "share_of_atoms": 0.5, "formation_energy_eV_per_atom": -0.17, "structure_is_from": "OQMD"}, {"formula": "Sn", "share_of_atoms": 0.5}], "energy_above_that_mixture_meV_per_atom": 225}, "measured": ["Measured on VSn2 (Fddd): volume 20.24 Å³/atom (diffraction)."], "notes_on_the_results": {"notes": ["Another structure of this formula, one built by analogy in space group I4/mcm, lies 221 meV per atom below the crystal. That structure has a formation energy of −0.081 eV per atom and 20.9 Å³ per atom, and is listed with 6 atoms in its primitive cell. On its own mesh of k-points, that structure's gap is zero in r²SCAN.", "Another structure of this formula, a measured one (COD 1528218) in space group Fddd, lies 187 meV per atom below the crystal."]}, "run_times": {"relaxation_and_ground_state": ["The learned potential PET-OMat, first guess at the structure, which DFT may not use (9 atoms): 8 s on 4 vCPUs (Intel Xeon).", "r²SCAN single point, 15 runs (9 atoms): from 9 s (245 k-points, light settings) to 50 s (700 k-points, spin-polarised) on 4 vCPUs (Intel Xeon), summing to 7.1 min.", "r²SCAN single point, 12 runs (18 atoms, spin-polarised): from 7 s (147 k-points, light settings) to 67 s (432 k-points) on 16 vCPUs, summing to 5.9 min.", "r²SCAN relaxation, 5 runs (spin-polarised): from 13 s (9 atoms, 245 k-points, 5 steps) to 74 s (18 atoms, 128 k-points, 6 steps) on 16 vCPUs (Intel Xeon), summing to 3.0 min.", "r²SCAN single point with band energies (18 atoms, 432 k-points, bands at 71 k-points, spin-polarised): 1.9 min on 16 vCPUs (Intel Xeon).", "r²SCAN single point with density of states (18 atoms, 72 k-points, 576-point k-mesh for the density of states, spin-polarised): 48 s on 16 vCPUs (Intel Xeon).", "r²SCAN+SOC single point with density of states (18 atoms, 72 k-points, 576-point k-mesh for the density of states): 2.5 min on 16 vCPUs (Intel Xeon).", "Together these used 4.2 vCPU-hours."]}}